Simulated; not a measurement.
{"formula": "RbMnHP3O10", "space_group": "C2", "property": "electric field gradients and quadrupole couplings", "method": {"name": "r²SCAN+U (U = 1.7 eV on Mn)", "program": "dft", "known_error": "In our tests on 74 crystals, none a known magnet or with a U, 83 quadrupole couplings lay typically 10% from the measured ones, but small ones can be far off, and in four salts with nearly degenerate d orbitals Fe's Mössbauer splittings were mostly 1.6 to 3 times too large."}, "notes": ["The gradients are for atoms at rest. Vzz is the tensor's principal value of largest size. A coupling is the size of eQVzz/h, for the isotope's tabulated quadrupole moment Q (Stone, IAEA, INDC(NDS)-0833, 2021). A site's number counts its element's sites in the structure's order.", "The gradients are those of the magnetic state, whose order, uneven filling of the orbitals or slight distortion can give a site a gradient or an asymmetry that the structure's symmetry forbids. Where it makes a site's atoms differ, the largest is given. An NQR line leaves out the hyperfine field of that order, which would split it.", "Our tests had no ²H. Where water or a CH₃, NH₃ or NH₄ group turns, a measured coupling is an average, and can be far smaller.", "The remaining notes are on the crystal's structure and ground state.", "In our tests on oxides, the gap in r²SCAN with a U missed measured ones by 0.5 eV on average, and was about as often too wide as too narrow.", "r²SCAN+U can choose the wrong magnetic order, or give one to a crystal that really has none."], "caution": "The crystal's structure or ground state is in some doubt; see the notes after the results.", "values": {"sites": {"Rb": {"Vzz_1e21_V_per_m2": 3.71, "asymmetry": 0.24, "isotope": "87Rb", "quadrupole_coupling_size_MHz": 12.0, "highest_NQR_line_MHz": 6.04}, "Mn1": {"Vzz_1e21_V_per_m2": -6.43, "asymmetry": 0.02, "Vzz_axis": "at 86° to its shortest bond (to O)", "isotope": "55Mn", "quadrupole_coupling_size_MHz": 51.3, "highest_NQR_line_MHz": 15.4}, "Mn2": {"Vzz_1e21_V_per_m2": -3.89, "asymmetry": 0.12, "Vzz_axis": "at 89° to its shortest bond (to O)", "isotope": "55Mn", "quadrupole_coupling_size_MHz": 31.0, "highest_NQR_line_MHz": 9.29}, "H1": {"Vzz_1e21_V_per_m2": 0.5, "asymmetry": 0.13, "isotope": "2H", "quadrupole_coupling_size_MHz": 0.035, "highest_NQR_line_MHz": 0.027}, "H2": {"Vzz_1e21_V_per_m2": 0.48, "asymmetry": 0.24, "isotope": "2H", "quadrupole_coupling_size_MHz": 0.033, "highest_NQR_line_MHz": 0.027}, "P1": {"Vzz_1e21_V_per_m2": 5.29, "asymmetry": 0.19}, "P2": {"Vzz_1e21_V_per_m2": 5.31, "asymmetry": 0.18}, "P3": {"Vzz_1e21_V_per_m2": -7.31, "asymmetry": 0.57}, "O1": {"Vzz_1e21_V_per_m2": 9.68, "asymmetry": 0.57, "isotope": "17O", "quadrupole_coupling_size_MHz": 5.99, "highest_NQR_line_MHz": 1.7}, "O2": {"Vzz_1e21_V_per_m2": 9.65, "asymmetry": 0.59, "isotope": "17O", "quadrupole_coupling_size_MHz": 5.97, "highest_NQR_line_MHz": 1.69}, "O3": {"Vzz_1e21_V_per_m2": 9.96, "asymmetry": 0.59, "isotope": "17O", "quadrupole_coupling_size_MHz": 6.17, "highest_NQR_line_MHz": 1.75}, "O4": {"Vzz_1e21_V_per_m2": 10.4, "asymmetry": 0.15, "isotope": "17O", "quadrupole_coupling_size_MHz": 6.47, "highest_NQR_line_MHz": 1.93}, "O5": {"Vzz_1e21_V_per_m2": 9.08, "asymmetry": 0.65, "isotope": "17O", "quadrupole_coupling_size_MHz": 5.62, "highest_NQR_line_MHz": 1.57}, "O6": {"Vzz_1e21_V_per_m2": 9.46, "asymmetry": 0.53, "isotope": "17O", "quadrupole_coupling_size_MHz": 5.86, "highest_NQR_line_MHz": 1.68}, "O7": {"Vzz_1e21_V_per_m2": 12.7, "asymmetry": 0.54, "isotope": "17O", "quadrupole_coupling_size_MHz": 7.83, "highest_NQR_line_MHz": 2.24}, "O8": {"Vzz_1e21_V_per_m2": 8.22, "asymmetry": 0.24, "isotope": "17O", "quadrupole_coupling_size_MHz": 5.09, "highest_NQR_line_MHz": 1.51}, "O9": {"Vzz_1e21_V_per_m2": 8.35, "asymmetry": 0.3, "isotope": "17O", "quadrupole_coupling_size_MHz": 5.17, "highest_NQR_line_MHz": 1.52}, "O10": {"Vzz_1e21_V_per_m2": 13.3, "asymmetry": 0.41, "isotope": "17O", "quadrupole_coupling_size_MHz": 8.21, "highest_NQR_line_MHz": 2.39}}}, "structure": {"cell": {"a": 12.282, "b": 8.573, "c": 8.877, "beta": 107.04}, "sites": [["Rb", "4c", 0.2366, 0, 0.2634], ["Mn", "2a", 0, 0.3347, 0], ["Mn", "2b", 0, 0.8438, 0.5], ["H", "2a", 0, 0.7545, 0], ["H", "2b", 0, 0.2625, 0.5], ["P", "4c", 0.0303, 0.6215, 0.2291], ["P", "4c", 0.073, 0.1273, 0.7344], ["P", "4c", 0.235, 0.4368, 0.2885], ["O", "4c", 0.0071, 0.9968, 0.3459], ["O", "4c", 0.0308, 0.6808, 0.657], ["O", "4c", 0.0409, 0.492, 0.8705], ["O", "4c", 0.0495, 0.1718, 0.8862], ["O", "4c", 0.0641, 0.7478, 0.1311], ["O", "4c", 0.0751, 0.2613, 0.6228], ["O", "4c", 0.1474, 0.5488, 0.3403], ["O", "4c", 0.1703, 0.3266, 0.1647], ["O", "4c", 0.1872, 0.8713, 0.5636], ["O", "4c", 0.1998, 0.0565, 0.7935]], "relaxed_in": "r²SCAN+U (U = 1.7 eV on Mn)", "starting_structure": "a calculated one from the Materials Project"}, "ground_state": {"method": "r²SCAN+U", "program": "dft", "energy_above_hull_meV_per_atom": 0, "magnetic_order": "ferromagnetic", "kind_of_order_is_decided_in_this_method": false}, "notes_on_the_results": {"notes": ["By Löwdin's projections, Mn1's d orbitals hold 4.91 electrons, and dxy + dx²−y² − (dxz + dyz)/2 − dz² is −0.49, with z along the axis of Vzz; Mn2's d orbitals hold 4.93 electrons, and dxy + dx²−y² − (dxz + dyz)/2 − dz² is −0.42, with z along the axis of Vzz. These counts move charge from anions to cations, so they compare only between sites with like neighbours, and to about 0.03 electron. A positive imbalance makes Vzz more positive, but uneven p orbitals, which aren't counted, often outweigh it.", "The remaining notes are on the crystal's structure and ground state.", "The magnetic order is undecided, since the lowest states are too close to rank with confidence.", "The gap depends on the order: in r²SCAN+U and on the same k-points, another state, with opposed spins and no net moment, has a gap that is 0.08 eV wider.", "The electrons with a U may settle in several states, and this is the lowest that a search found in this cell."]}, "run_times": {"this_property": ["r²SCAN+U single point with electric field gradients (32 atoms, 96 k-points, spin-polarised): 84 s on 16 vCPUs (AMD EPYC).", "r²SCAN+U single point (32 atoms, 96 k-points, spin-polarised): 95 s on 16 vCPUs (AMD EPYC).", "Together these used 48 vCPU-minutes."]}}